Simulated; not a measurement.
{"material": "amorphous Sb₅₇Ga₅Se₃₈", "nominal_atomic_percent": {"Ga": 5.0, "Sb": 57.0, "Se": 38.0}, "how_its_cells_were_made": "A learned potential (a NEP) cooled 6 melts of about 100 atoms (starting temperature 1200 K) at 0.7 K/ps, under 0.3 GPa, and another, PET-MAD, annealed them. VASP, in r²SCAN+rVV10 without spin, then relaxed each glass's atoms and volume at 0 K. The melts were cooled under a load, which was chosen to bring six trial glasses near their measured densities. So fast a quench leaves more disorder than a real glass has, and the composition may really crystallise or unmix.", "cell": "Number 5 of 6. One cell's values scatter about the glass's.", "atoms_in_the_cell": {"Ga": 5, "Sb": 57, "Se": 38}, "structure": {"method": "A learned potential's quench, last relaxed in r²SCAN+rVV10 by our DFT code.", "cubic_cell_side_angstrom": 14.508, "positions_angstrom": {"Ga": [[6.22, 1.16, 2.47], [3.41, 8.65, 5.9], [13.85, 2.98, 11.59], [3.0, 11.89, 8.6], [14.06, 7.93, 4.66]], "Sb": [[7.33, 1.71, 7.41], [6.32, 13.56, 6.8], [2.21, 5.21, 5.78], [11.21, 7.16, 0.4], [6.43, 8.68, 12.55], [9.0, 7.48, 2.17], [13.43, 2.52, 1.14], [14.12, 12.55, 6.21], [10.12, 3.04, 12.74], [7.43, 2.38, 13.58], [0.1, 2.06, 5.63], [11.7, 10.32, 11.5], [1.46, 5.61, 10.58], [10.9, 7.9, 8.12], [5.22, 6.72, 14.31], [14.23, 12.98, 14.46], [7.65, 4.96, 4.33], [12.11, 6.83, 10.6], [7.47, 0.23, 11.67], [4.69, 5.08, 12.02], [7.62, 2.14, 4.59], [1.3, 0.03, 9.86], [1.86, 9.27, 0.94], [10.27, 1.09, 3.78], [7.41, 9.9, 1.65], [7.16, 12.28, 9.28], [2.26, 6.72, 2.29], [7.59, 11.89, 13.93], [10.77, 1.31, 6.56], [10.02, 9.45, 13.66], [11.44, 13.94, 10.13], [13.5, 4.51, 9.44], [1.57, 10.6, 11.74], [10.55, 5.24, 4.14], [12.74, 12.69, 3.62], [0.12, 9.02, 7.83], [11.68, 4.01, 6.54], [8.54, 6.78, 12.2], [4.82, 8.81, 10.15], [1.87, 14.19, 5.42], [2.48, 1.41, 2.42], [0.5, 6.33, 13.26], [11.48, 0.88, 14.08], [6.25, 10.35, 4.31], [9.58, 1.67, 10.21], [7.29, 4.54, 10.9], [9.07, 12.22, 1.96], [9.04, 12.83, 5.89], [8.07, 6.34, 6.81], [4.84, 3.18, 7.83], [3.87, 12.74, 1.5], [12.99, 8.96, 1.74], [4.02, 2.32, 12.69], [13.31, 0.4, 7.72], [6.91, 9.55, 8.26], [7.84, 5.6, 0.32], [5.96, 5.78, 8.68]], "Se": [[13.76, 10.46, 13.22], [13.75, 6.81, 6.75], [13.22, 4.33, 13.47], [8.64, 10.27, 5.42], [4.11, 10.79, 6.8], [14.15, 6.46, 2.69], [2.92, 7.02, 7.58], [5.62, 13.49, 3.31], [1.29, 3.44, 3.36], [10.69, 3.32, 2.45], [1.06, 1.18, 0.17], [2.73, 8.52, 13.12], [11.21, 11.16, 0.83], [4.24, 11.43, 10.66], [9.03, 8.86, 9.76], [4.19, 10.15, 1.76], [13.16, 0.65, 12.04], [9.73, 4.77, 8.16], [12.28, 10.13, 7.89], [10.34, 12.45, 12.08], [5.46, 7.92, 4.77], [0.66, 12.02, 9.25], [4.61, 2.67, 1.56], [1.83, 2.91, 11.14], [4.52, 3.96, 5.39], [0.38, 11.98, 2.28], [8.18, 0.95, 1.07], [13.32, 0.7, 3.32], [12.11, 9.26, 4.14], [2.15, 5.05, 0.25], [9.66, 12.33, 8.39], [5.35, 13.18, 13.94], [1.43, 3.45, 7.51], [5.2, 1.09, 10.62], [2.01, 12.7, 13.24], [3.04, 14.34, 7.85], [14.38, 8.15, 10.32], [1.55, 9.26, 4.46]]}}, "density": {"method": "The volume that VASP's r²SCAN+rVV10 gave after the learned potential's quench.", "known_error": "It was about 4% under the measured density in 32 chalcogenide glasses and films.", "g_per_cm3": 5.6}, "thermal_conductivity": {"method": "Calculated by the harmonic theory of Allen and Feldman, in r²SCAN+rVV10 without spin, by our plane-wave PAW DFT code. That relaxed the cell's atoms again at its volume, to 0.003 eV/Å, and found its force constants by perturbation theory, at 420 eV and Γ. They were interpolated to 4×4×4 wavevectors. The long-ranged forces of the Born charges are left out in this cell, where the filled and empty levels at that k-point, which may be a defect's, lie within 0.5 eV, and the levels there are smeared by 0.05 eV. A mode's diffusivity sums its couplings to the others by the heat flux, and we gave that sum's delta function a Gaussian's standard deviation of 0.34 meV, which is four spacings of the lower half of the modes. The modes have Bose–Einstein statistics, and the structure is frozen at every temperature. Anharmonicity, the long free paths of sound waves, any electrons' heat and a film's interfaces are left out.", "known_error": "It usually reads low, and it failed its check on changes. For about 35 chalcogenide glasses and films at room temperature, it gave a median of about 0.75 of the measured value, and 0.6 to 1.15 for eight in ten. Most bulk selenides read about 0.7, as did Ge₂Sb₂Te₅, the best-measured film, while one laboratory's films and two Te-rich glasses mostly read high. It followed the changes among bulk Ge–Ga–Se glasses, but among like tellurides it did worse than assuming none. Other temperatures are unchecked, and many such glasses soften or crystallise below 600 K.", "at_300_k_w_per_m_k": 0.161, "along_x_y_and_z_at_300_k_w_per_m_k": [0.172, 0.152, 0.159], "by_temperature_w_per_m_k": {"100 K": 0.149, "150 K": 0.156, "200 K": 0.159, "250 K": 0.16, "300 K": 0.161, "400 K": 0.162, "500 K": 0.162, "600 K": 0.163}}, "run_times": ["r²SCAN+rVV10 relaxation, perturbation theory and Allen–Feldman sums in our DFT code (100 atoms): 3,521 s on 16 vCPUs (AMD EPYC)."]}